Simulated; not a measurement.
{"formula": "Lu2MnS4", "space_group": "Fd-3m", "property": "magnetic ordering temperature, exchange couplings and magnons", "method": {"name": "r²SCAN fit to collinear orders' energies, with a classical Monte Carlo", "program": "The DFT code and UppASD 6.0.2", "known_error": "On insulators in our tests, it came within a quarter of the measured ordering temperature for 8 of 17, and was mostly too high."}, "notes": ["These values belong to the calculated collinear order, which may well not be the real one, and another order would have others.", "The couplings are from the energies of collinear orders, with the relaxed crystal held. 9 runs were made, in cells of up to 28 atoms. The k-meshes have 25 to 27 points.", "The model leaves out anisotropy, which can hold a collinear order against a small gain.", "The Curie–Weiss temperature is much rougher than an ordering temperature, and can have the wrong sign where couplings compete.", "A coupling's neighbours are the number of such pairs that an atom of its first site has, on average.", "With the same couplings, quantum spins S would have mean-field and Curie–Weiss temperatures (S + 1)/S times as large as these classical ones.", "For Cr, Mn, Fe and Ni, r²SCAN's couplings are about 1.2 to 2.2 times too strong (judging by Alaei et al., arXiv:2504.15764). Classical spins order too low, which partly hides that in the temperature.", "The remaining notes are on the crystal's structure and ground state.", "r²SCAN can choose the wrong magnetic order, or give one to a crystal that really has none."], "caution": "Some of these results are doubtful; see the notes after them.", "values": {"neel_temperature_K": null, "mean_field_temperature_K": null, "curie_weiss_temperature_K": -36, "model_keeps_the_order": false, "magnon_bandwidth_meV": null, "mean_spins_with_what_they_induce_μB": {"Mn": 5.0}, "chief_couplings": [{"pair": "Mn–Mn", "distance_Å": 4.72, "neighbours": 4, "spins": "half opposed", "J_meV": 0.12}, {"pair": "Mn–Mn", "distance_Å": 7.71, "neighbours": 12, "spins": "67% opposed", "J_meV": -0.59}, {"pair": "Mn–Mn", "distance_Å": 9.04, "neighbours": 12, "spins": "half opposed", "J_meV": -0.23}]}, "structure": {"origin_choice": 2, "cell": {"a": 10.899}, "sites": [["Lu", "16c", 0, 0, 0], ["Mn", "8b", 0.375, 0.375, 0.375], ["S", "32e", 0.2453, 0.2453, 0.2453]], "relaxed_in": "r²SCAN", "starting_structure": "a measured one from the Crystallography Open Database"}, "ground_state": {"method": "r²SCAN", "program": "dft", "energy_above_hull_meV_per_atom": 0, "magnetic_order": "antiferromagnetic"}, "notes_on_the_results": {"notes": ["They are fitted to E = −Σ J e·e over pairs of unit vectors, so a positive J favours parallel spins. There are 3 couplings, out to 9.0 Å, which take in those of longer bonds. The fit misses the energies by 0.07 meV per spin, where those energies span 5.9 meV per spin. So large a misfit could hide weak couplings that matter, so the results are rough.", "All of one atom's couplings add up to: Mn +2.37 meV. In such a sum each counts as positive where it favours this order. In the model, parallel spins lie 5.8 meV per spin above this order, with the structure held.", "Cooled in UppASD, the model ends in a spiral or canted state, 0.19 meV per spin below this order. That gain is 13.6% of the cooled state's energy. In that state the Mn–Mn pairs at 7.71 Å that are opposed in this order have a mean cosine of −0.71, and the Mn–Mn pairs at 7.71 Å that are parallel in this order have a mean cosine of +0.50.", "In a classical Monte Carlo (UppASD) the cooled state orders at 3.5 K, against 11 K in mean field. Since that state isn't the collinear order that was calculated, neither of its temperatures is given as a value.", "The remaining notes are on the crystal's structure and ground state.", "Without a U, the gap in r²SCAN of a compound with moments on an open d shell can be several times too narrow."]}, "run_times": {"this_property": ["r²SCAN single point (28 atoms, 3×3×3 k-mesh, spin-polarised): 17 s on 16 vCPUs (AMD EPYC).", "r²SCAN single point, 8 runs (spin-polarised): from 10 s (14 atoms, 3×3×3 k-mesh) to 73 s (28 atoms, 3×3×3 k-mesh) on 4 vCPUs (AMD EPYC), summing to 4.2 min.", "UppASD, classical Heisenberg Monte Carlo temperature scan with the model's ground state (4 spins and 56 couplings per cell, supercells of some thousands of spins): 39 s on 16 vCPUs (AMD EPYC).", "Together these used 32 vCPU-minutes."]}}